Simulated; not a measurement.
{"material": "amorphous Sr₂Y₂O₅ on GaN", "family": "amorphous insulators on GaN and silicon carbide", "design": {"channel": "GaN", "host": "Y", "guest": "Sr", "share": 0.5, "nitrogen": 0}, "what": "one cell of amorphous Sr₂Y₂O₅", "formula": "Sr22Y22O55", "method": "Quenched from the melt with the learned potential PET-MAD, which also gave the vibrations, and relaxed with its cell in r²SCAN (our DFT code). The gap with vibrations is from one snapshot, so its difference from the gap at rest is noisy. A gap is at Γ. It passes over one filled level for every 20 anions, and up to as many empty ones that are spread over fewer than ten atoms. The optical permittivity is from r²SCAN in VASP.", "check_against_measurements": {"summary": "Barriers for holes were compared with 18 photoemission values from three groups, mostly of simple oxides on GaN. A change of insulator within one group's values was 0.63 eV off, against 1.03 eV for predicting no change, but among the metal oxides alone it was hardly better than predicting no change. Barriers for electrons failed the same check (1.6 eV off, no better than no change), and oxynitrides, the interface's own dipole and the other properties are unchecked.", "properties": {"barrier for holes": {"bar": "missed, with an error in a change of 0.63 eV, where 0.5 was allowed and predicting no change gives 1.03", "least_change_taken_as_resolved": "0.65 eV"}}, "failed": {"barrier for electrons": "an error in a change of 1.63 eV, against a bar of 0.50 and 1.60 for predicting no change"}}, "known_limit": "Against 12 measured cases on GaN and SiC, ten of this method's conduction edges were within about 0.8 eV, as often high as low. MgO's was about 3 eV too low, and that of an oxide of Al and Ti 1.5 eV too high. So a change in the barrier for electrons between insulators was no better than predicting none.", "caveats": ["By our own rule, a cell is partly crystallised if its cations' strongest Bragg peak is over half a perfect crystal's. Glassy ones have 0.15 to 0.4 of it, and some lie between.", "The hybrid's gaps of these glasses can miss those of real films by about 2 eV either way. Silica's is 9.9 eV against a measured 8.9 (Afanas'ev and Stesmans, 2000), and MgO's barriers on GaN are 2.3 eV for holes and 0.1 for electrons, against a measured 1.2 and 2.8 (Supardan and colleagues, 2019)."], "quench_ps": 13.8, "partly_crystallised": false, "density_g_cm3": 4.626, "optical_permittivity_zz": 3.517, "gap_ev": {"r2scan": 3.54, "hse06": 4.505, "dielectric_dependent_pbe0": 5.535, "dielectric_dependent_pbe0_with_vibrations": 5.268}, "cations": {"Sr": {"anions_around": 5.636, "median_bond_angstrom": 2.52}, "Y": {"anions_around": 5.591, "median_bond_angstrom": 2.264}}, "largest_force_left_ev_angstrom": 0.39, "structure_from_learned_potential": {"lattice_angstrom": [[12.12, 0.0, 0.0], [0.0, 12.12, 0.0], [0.0, 0.0, 12.12]], "sites_fractional": [["O", 0.7811, 0.2448, 0.8374], ["Y", 0.5454, 0.5387, 0.7879], ["O", 0.361, 0.4484, 0.0648], ["O", 0.1877, 0.3969, 0.5442], ["Sr", 0.6381, 0.199, 0.9673], ["Y", 0.0605, 0.7413, 0.6884], ["O", 0.0611, 0.1925, 0.8223], ["Sr", 0.599, 0.948, 0.1345], ["O", 0.1148, 0.8998, 0.7421], ["O", 0.7791, 0.5949, 0.9725], ["Sr", 0.733, 0.4754, 0.3912], ["O", 0.9745, 0.2504, 0.0712], ["Y", 0.0519, 0.4076, 0.4246], ["O", 0.4552, 0.1266, 0.9958], ["O", 0.9079, 0.9736, 0.4959], ["Sr", 0.7692, 0.6814, 0.1553], ["Sr", 0.9006, 0.1043, 0.9334], ["Sr", 0.8932, 0.3732, 0.6873], ["O", 0.4015, 0.2194, 0.5148], ["Sr", 0.2406, 0.162, 0.4073], ["O", 0.8204, 0.0034, 0.7741], ["O", 0.2299, 0.7018, 0.0651], ["Y", 0.377, 0.1593, 0.1561], ["Sr", 0.1283, 0.8244, 0.938], ["O", 0.6265, 0.1165, 0.5283], ["O", 0.4386, 0.519, 0.6484], ["O", 0.62, 0.5759, 0.2329], ["O", 0.2191, 0.2297, 0.0512], ["O", 0.5745, 0.3731, 0.3819], ["Y", 0.4719, 0.1085, 0.6347], ["Y", 0.452, 0.0027, 0.8631], ["O", 0.0581, 0.9964, 0.0402], ["Sr", 0.4521, 0.7291, 0.6159], ["O", 0.5515, 0.8744, 0.9429], ["O", 0.2481, 0.0652, 0.2285], ["O", 0.7889, 0.9553, 0.0495], ["Y", 0.0885, 0.1442, 0.1695], ["O", 0.539, 0.1144, 0.2306], ["O", 0.1191, 0.7719, 0.282], ["Y", 0.4134, 0.7654, 0.9862], ["Sr", 0.8635, 0.1519, 0.41], ["Sr", 0.3832, 0.3056, 0.9116], ["Sr", 0.9882, 0.0467, 0.6642], ["O", 0.8953, 0.8109, 0.3014], ["O", 0.4182, 0.9371, 0.6636], ["O", 0.6443, 0.8263, 0.2771], ["Y", 0.2521, 0.5499, 0.9635], ["O", 0.5661, 0.3923, 0.9164], ["Sr", 0.264, 0.8735, 0.2028], ["Y", 0.9497, 0.613, 0.9169], ["O", 0.5783, 0.1098, 0.7814], ["O", 0.1048, 0.2737, 0.3064], ["O", 0.9386, 0.4373, 0.8748], ["Y", 0.0756, 0.3349, 0.9395], ["O", 0.3952, 0.6233, 0.8732], ["O", 0.9242, 0.5027, 0.5187], ["O", 0.9036, 0.7206, 0.7778], ["Y", 0.2454, 0.9262, 0.6131], ["Sr", 0.4016, 0.4315, 0.4722], ["O", 0.2212, 0.4011, 0.8433], ["O", 0.8714, 0.3357, 0.3345], ["O", 0.612, 0.701, 0.7323], ["Sr", 0.2048, 0.2471, 0.679], ["O", 0.2405, 0.7252, 0.615], ["O", 0.394, 0.6608, 0.4184], ["Y", 0.214, 0.7027, 0.4319], ["O", 0.3427, 0.1403, 0.7754], ["Sr", 0.2307, 0.3971, 0.2008], ["Y", 0.8905, 0.3803, 0.1676], ["O", 0.1661, 0.0822, 0.5732], ["Y", 0.7375, 0.1361, 0.6947], ["O", 0.0357, 0.7464, 0.507], ["O", 0.1218, 0.6416, 0.8324], ["Y", 0.7519, 0.4223, 0.9123], ["Y", 0.519, 0.7056, 0.2902], ["O", 0.7349, 0.3499, 0.087], ["Sr", 0.7485, 0.8692, 0.4316], ["O", 0.131, 0.5467, 0.3384], ["Y", 0.0758, 0.6378, 0.1721], ["O", 0.4418, 0.7977, 0.1597], ["O", 0.7171, 0.4718, 0.738], ["O", 0.7596, 0.6742, 0.4589], ["O", 0.3125, 0.9074, 0.9413], ["O", 0.2262, 0.8885, 0.4362], ["Sr", 0.7765, 0.6333, 0.6513], ["Sr", 0.1992, 0.0782, 0.9116], ["Y", 0.9264, 0.6521, 0.4007], ["Sr", 0.2467, 0.5347, 0.6956], ["O", 0.0933, 0.4898, 0.0593], ["Sr", 0.5465, 0.4196, 0.1491], ["Y", 0.9308, 0.9063, 0.1421], ["O", 0.9733, 0.7408, 0.0571], ["O", 0.8765, 0.2056, 0.596], ["O", 0.9084, 0.5593, 0.237], ["Y", 0.0357, 0.9058, 0.3949], ["Sr", 0.735, 0.8389, 0.8575], ["O", 0.3766, 0.2852, 0.2835], ["Y", 0.5346, 0.2071, 0.3856], ["O", 0.9847, 0.0325, 0.2697]]}, "structure_after_r2scan": {"lattice_angstrom": [[12.197, -0.079, -0.083], [-0.079, 11.808, -0.435], [-0.083, -0.435, 11.888]], "sites_fractional": [["O", 0.7426, 0.2136, 0.8926], ["Y", 0.559, 0.5598, 0.8123], ["O", 0.3637, 0.4517, 0.054], ["O", 0.2107, 0.3718, 0.5217], ["Sr", 0.6313, 0.0934, 0.0072], ["Y", 0.0567, 0.7159, 0.6704], ["O", 0.0466, 0.1931, 0.8088], ["Sr", 0.6469, 0.947, 0.2526], ["O", 0.1081, 0.8953, 0.7457], ["O", 0.7574, 0.6061, 0.9201], ["Sr", 0.7375, 0.495, 0.3605], ["O", 0.9707, 0.2516, 0.0681], ["Y", 0.0621, 0.4357, 0.4319], ["O", 0.4442, 0.1497, 0.9568], ["O", 0.8961, 0.9335, 0.477], ["Sr", 0.7659, 0.6432, 0.1256], ["Sr", 0.8965, 0.0986, 0.9366], ["Sr", 0.9296, 0.3563, 0.6925], ["O", 0.4195, 0.1619, 0.475], ["Sr", 0.2432, 0.1899, 0.3998], ["O", 0.7882, 0.9973, 0.7519], ["O", 0.2326, 0.7111, 0.0851], ["Y", 0.3704, 0.1558, 0.1272], ["Sr", 0.1341, 0.8227, 0.94], ["O", 0.6452, 0.0739, 0.4236], ["O", 0.4425, 0.5066, 0.6759], ["O", 0.61, 0.5994, 0.2384], ["O", 0.2111, 0.2292, 0.0477], ["O", 0.5883, 0.3791, 0.3909], ["Y", 0.5001, 0.0171, 0.5349], ["Y", 0.4414, 0.0081, 0.8165], ["O", 0.0453, 0.9966, 0.0343], ["Sr", 0.4582, 0.718, 0.6121], ["O", 0.5549, 0.9053, 0.9229], ["O", 0.2443, 0.0726, 0.2223], ["O", 0.7851, 0.9736, 0.0589], ["Y", 0.0853, 0.1489, 0.1653], ["O", 0.5437, 0.1159, 0.1866], ["O", 0.063, 0.816, 0.2633], ["Y", 0.4358, 0.805, 0.0032], ["Sr", 0.845, 0.147, 0.4138], ["Sr", 0.4058, 0.3247, 0.885], ["Sr", 0.9653, 0.0255, 0.6657], ["O", 0.8029, 0.8181, 0.2502], ["O", 0.4107, 0.9069, 0.6536], ["O", 0.5566, 0.8402, 0.4594], ["Y", 0.2631, 0.5628, 0.9658], ["O", 0.574, 0.4268, 0.9318], ["Sr", 0.2692, 0.8788, 0.2206], ["Y", 0.944, 0.6133, 0.8984], ["O", 0.5565, 0.0884, 0.6988], ["O", 0.0995, 0.3037, 0.2861], ["O", 0.9364, 0.4288, 0.8861], ["Y", 0.0835, 0.3356, 0.9457], ["O", 0.4174, 0.6454, 0.9009], ["O", 0.017, 0.5246, 0.5997], ["O", 0.9023, 0.7218, 0.7623], ["Y", 0.2369, 0.9319, 0.625], ["Sr", 0.4202, 0.4321, 0.4806], ["O", 0.2221, 0.3948, 0.8367], ["O", 0.8932, 0.362, 0.369], ["O", 0.632, 0.7018, 0.7164], ["Sr", 0.1929, 0.2316, 0.674], ["O", 0.2404, 0.7127, 0.616], ["O", 0.3885, 0.6274, 0.4161], ["Y", 0.2179, 0.7034, 0.4376], ["O", 0.2921, 0.0844, 0.7411], ["Sr", 0.2448, 0.4138, 0.2037], ["Y", 0.9274, 0.3914, 0.1906], ["O", 0.1319, 0.0704, 0.5418], ["Y", 0.7176, 0.1656, 0.7176], ["O", 0.0523, 0.7721, 0.496], ["O", 0.1223, 0.637, 0.837], ["Y", 0.7522, 0.4006, 0.9223], ["Y", 0.5077, 0.7169, 0.3232], ["O", 0.7653, 0.4227, 0.1218], ["Sr", 0.7295, 0.8625, 0.5666], ["O", 0.144, 0.5613, 0.3295], ["Y", 0.0741, 0.6472, 0.1727], ["O", 0.4703, 0.83, 0.19], ["O", 0.7377, 0.4058, 0.7329], ["O", 0.7797, 0.6722, 0.4797], ["O", 0.3169, 0.9223, 0.951], ["O", 0.2506, 0.8843, 0.4266], ["Sr", 0.784, 0.587, 0.6551], ["Sr", 0.1858, 0.071, 0.903], ["Y", 0.9025, 0.7415, 0.3805], ["Sr", 0.2375, 0.5213, 0.6866], ["O", 0.103, 0.4884, 0.0689], ["Sr", 0.5446, 0.4296, 0.1391], ["Y", 0.9273, 0.905, 0.1466], ["O", 0.9647, 0.7322, 0.0469], ["O", 0.8581, 0.1862, 0.6085], ["O", 0.9186, 0.5841, 0.2529], ["Y", 0.063, 0.9481, 0.408], ["Sr", 0.7359, 0.8262, 0.8621], ["O", 0.3871, 0.2881, 0.2655], ["Y", 0.5388, 0.2099, 0.3526], ["O", 0.982, 0.0491, 0.2786]]}, "run_times": ["r²SCAN and HSE06 on the channel's crystal in our DFT code (4 atoms): 11 s on 16 vCPUs (Intel Xeon).", "melt, quench and vibrations of the glass with PET-MAD, 6 runs (99 atoms): 1,031 to 2,502 s each on 4 vCPUs (AMD EPYC).", "r²SCAN relaxation of the glass in our DFT code, 6 runs (99 atoms): 324 to 626 s each on 16 vCPUs (AMD EPYC, Intel Xeon).", "levels of the glass in our DFT code, once with HSE06 and twice with dielectric-dependent PBE0, 6 runs (99 atoms): 222 to 485 s each on 16 vCPUs (AMD EPYC, Intel Xeon).", "melt and quench of the insulator on the channel with PET-MAD, 10 runs (285 atoms): 1,212 to 2,802 s each on 16 vCPUs (AMD EPYC).", "r²SCAN relaxation of the stack in our DFT code, 10 runs (375 atoms): 460 to 1,153 s each on 16 vCPUs (AMD EPYC, Intel Xeon)."]}